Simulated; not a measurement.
{"formula": "Si2H6S", "space_group": "Pbcn", "property": "effective masses", "method": {"name": "r²SCAN+rVV10 without spin–orbit coupling or phonons, as the bare bands' conductivity masses, averaged over each edge's carriers at 300 K", "program": "The DFT code and BoltzTraP2 26.3.1"}, "notes": ["A carrier's mass is the harmonic mean over directions.", "The distance to the next band is the least at one k-point, among the states within 0.1 eV of the edge.", "The remaining notes are on the crystal's structure and ground state.", "In a crystal of molecules, the gap in r²SCAN+rVV10 was typically 35 to 45% narrower than by G₀W₀ in our tests."], "caution": "Some of these results are doubtful; see the notes after them.", "values": {"electron_mass_mₑ": 1.1, "electron_masses_by_direction_mₑ": {"along a": 0.85, "along b": 1.1, "along c": 1.5}, "electron_density_of_states_mass_mₑ": 1.1, "effective_density_of_conduction_states_at_300_K_per_cm3": 2.8e+19, "conduction_bottom_at": "Γ", "distance_to_the_next_conduction_band_eV": 0.02, "hole_mass_mₑ": 8.7, "hole_masses_by_direction_mₑ": {"along a": 4.9, "along c": 11, "along b": 20}, "hole_density_of_states_mass_mₑ": 8.6, "effective_density_of_valence_states_at_300_K_per_cm3": 6.3e+20, "valence_top_at": "Γ", "distance_to_the_next_valence_band_eV": 0.0}, "structure": {"cell": {"a": 7.829, "b": 14.474, "c": 8.618}, "sites": [["Si", "8d", 0.0773, 0.2178, 0.0095], ["Si", "8d", 0.2428, 0.4715, 0.4017], ["H", "8d", 0.0904, 0.1701, 0.4977], ["H", "8d", 0.0765, 0.0042, 0.8715], ["H", "8d", 0.0752, 0.2947, 0.1221], ["H", "8d", 0.1416, 0.4469, 0.9487], ["H", "8d", 0.1277, 0.2492, 0.8523], ["H", "8d", 0.1682, 0.4265, 0.2628], ["S", "8d", 0.2325, 0.377, 0.5946]], "relaxed_in": "r²SCAN+rVV10", "starting_structure": "a measured one from the Crystallography Open Database"}, "ground_state": {"method": "r²SCAN+rVV10", "program": "dft", "energy_above_hull_meV_per_atom": 0, "magnetic_order": "none"}, "notes_on_the_results": {"notes": ["The remaining notes are on the crystal's structure and ground state.", "Its volume ends 6% smaller than in the measured structure from which it began. The calculation leaves out thermal and zero-point expansion."], "on_the_method": {"known_error": "We have no test on crystals of molecules or on bands as narrow as its holes', whose masses depend strongly on the functional, and whose real carriers often hop as small polarons."}}, "run_times": {"this_property": ["r²SCAN+rVV10 single point with band energies, 7 runs (72 atoms, 12 k-points): from 8 s (bands at 1 k-point) to 1.8 min (bands at 320 k-points) on 16 vCPUs (AMD EPYC), summing to 5.2 min.", "BoltzTraP2, band interpolation and Boltzmann transport (72 atoms, 16 bands, 381 irreducible k-points): 11 s on 4 vCPUs (AMD EPYC).", "Together these used 84 vCPU-minutes."]}}